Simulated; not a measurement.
{"formula": "CsZn2CrBr8", "space_group": "R-3", "property": "Bader charges", "method": {"name": "r²SCAN+U+rVV10 (U = 1 eV on Cr), with Bader's analysis of the density", "program": "our DFT code", "known_error": "In our tests on over 100 crystals, our DFT code's and VASP's mean charges of an element differed by 0.01 e in the median, and by about 0.3 e at most, in perchlorates, where our DFT code's match a calculation with all the electrons."}, "notes": ["Sites are numbered by element in the order of the structure's list, and are given only where an element's atoms differ by 0.05 e or more.", "A Bader charge is not an oxidation state: in a salt it's usually smaller, and in an alloy it also counts how the atoms share the space.", "Our own script averages the atoms' charges, and gives any maximum of the density on a bond between two like atoms of a non-metal or metalloid to those atoms.", "The remaining notes are on the crystal's structure and ground state.", "In our tests on five chlorides and bromides, the gap in r²SCAN with a U was up to 1.5 eV too narrow.", "r²SCAN+U+rVV10 can choose the wrong magnetic order, or give one to a crystal that really has none."], "caution": "The crystal's structure or ground state is in some doubt; see the notes after the results.", "values": {"mean_charges_e": {"Cs": 0.86, "Zn": 1.02, "Cr": 1.5, "Br": -0.55}, "charges_of_unlike_sites_e": {"Br1": -0.6, "Br2": -0.53}, "mean_basin_volumes_Å3": {"Cs": 38.2, "Zn": 13.8, "Cr": 10.3, "Br": 34.2}}, "structure": {"cell": {"a": 6.521, "c": 28.452}, "sites": [["Cs", "3a", 0, 0, 0], ["Zn", "6c", 0, 0, 0.2433], ["Cr", "3b", 0, 0, 0.5], ["Br", "6c", 0, 0, 0.3254], ["Br", "18f", 0.008, 0.3624, 0.2181]], "relaxed_in": "r²SCAN+U+rVV10 (U = 1 eV on Cr)", "starting_structure": "a calculated one from the Alexandria database"}, "ground_state": {"method": "r²SCAN+U+rVV10", "program": "our DFT code", "energy_above_hull_meV_per_atom": 49, "magnetic_order": "ferromagnetic", "kind_of_order_is_decided_in_this_method": false}, "notes_on_the_results": {"notes": ["The remaining notes are on the crystal's structure and ground state.", "The crystal's relaxation moved far from the starting structure.", "The magnetic order is undecided, since the lowest states are too close to rank with confidence."]}, "run_times": {"this_property": ["Our DFT code, r²SCAN+U+rVV10 single point with Bader charges (12 atoms, 196 k-points, spin-polarised): 51 s on 16 vCPUs (Intel Xeon)."]}}